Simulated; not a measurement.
{"formula": "Mg4FeO5", "space_group": "P-1", "property": "band gap", "method": {"name": "HSE06, without phonons or spin–orbit coupling", "program": "dft", "known_error": "In our tests on 44 magnetic insulators of 3d metals, HSE06 missed the measured gap, mostly an edge of absorption, by 0.7 eV on average, and was usually too wide."}, "notes": ["Those differ slightly, which adds to the error of any difference between the runs, and can by itself fail a check.", "Whether the gap is direct is judged in the zone of the magnetic cell, which is twice as large as the crystal's primitive cell and folds its bands.", "Excitations within a partly filled d shell can absorb light far below this gap.", "The remaining notes are on the crystal's structure and ground state.", "The crystal's structure is within 0.1 Å of space group C2/m.", "r²SCAN+U can choose the wrong magnetic order, or give one to a crystal that really has none.", "With a U, an order of the d orbitals can distort a crystal far more than it really does."], "caution": "The crystal's structure or ground state is in some doubt; see the notes after the results.", "structure": {"cell": {"a": 3, "b": 5.154, "c": 12.431, "alpha": 95.15, "beta": 96.93, "gamma": 90.11}, "sites": [["Mg", "2i", 0.0495, 0.3542, 0.0986], ["Mg", "2i", 0.1489, 0.0621, 0.2961], ["Mg", "2i", 0.3513, 0.4374, 0.7043], ["Mg", "2i", 0.4505, 0.1456, 0.9014], ["Fe", "2i", 0.2488, 0.7478, 0.5001], ["O", "1a", 0, 0, 0], ["O", "1e", 0.5, 0.5, 0], ["O", "2i", 0.099, 0.7088, 0.1972], ["O", "2i", 0.1967, 0.4193, 0.3918], ["O", "2i", 0.3036, 0.0806, 0.6074], ["O", "2i", 0.4009, 0.7913, 0.8028]], "relaxed_in": "r²SCAN+U (U = 2.5 eV on Fe)", "starting_structure": "a calculated one from the Materials Project"}, "values": {"band_gap_eV": 2.86, "gap_type": "direct", "least_direct_gap_eV": 2.86, "sizes_of_the_largest_moments_within_atomic_spheres_μB": {"Fe": 3.42, "O": 0.12}}, "ground_state": {"method": "r²SCAN+U", "program": "dft", "energy_above_hull_meV_per_atom": 9, "band_gap_eV": 2.43, "magnetic_order": "antiferromagnetic"}, "notes_on_the_results": {"notes": ["The remaining notes are on the crystal's structure and ground state.", "The crystal's relaxation began in space group C2/m with 10 atoms in the primitive cell, and didn't keep that symmetry.", "The lowest calculated mixture of competing phases rests on the fitted energy of Fe, with which that metal's compounds are usually off by 0.1 eV for each of its atoms, and seldom by over 0.3. Alloys and other metal-rich compounds of Fe are left out in r²SCAN+U, and one of them might lower the mixture."]}, "run_times": {"this_property": ["HSE06 single point with band energies (40 atoms, 20 k-points, bands at 6 k-points, spin-polarised): 4.8 min on 16 vCPUs (AMD EPYC).", "PBEsol+U single point, 2 runs (40 atoms, 10 k-points, spin-polarised): 26 to 65 s each on 4 vCPUs (Intel Xeon 6975P-C).", "PBEsol+U search for the lowest filling of the orbitals (40 atoms, 10 k-points, spin-polarised, light settings): 14 min on 4 vCPUs (Intel Xeon Platinum 8259CL).", "HSE06 single point with band energies (40 atoms, 20 k-points, bands at 6 k-points, spin-polarised): 37 min on 16 vCPUs (AMD EPYC).", "Together these used 12 vCPU-hours."]}}